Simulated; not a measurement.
{"formula": "Cu3AsS4", "space_group": "I-42m", "property": "point defect", "of": {"defect": "F on S's site"}, "method": {"name": "r²SCAN supercell at one k-point, searched from several starting structures in PBEsol, corrected for its size, and set against HSE06's band edges", "program": "VASP 6.6.1, with our DFT code for the band edges and the permittivity, and pydefect 0.10.1 for the correction", "known_error": "Twenty donors' levels were 0.15 eV from measured ones on average, but the seven deeper than 0.1 eV were 0.4 off and the worst 1.4; formation energies were 0.5 eV off for Schottky and Frenkel pairs, nearly all in halides, and a like calculation of neutral oxygen vacancies was 0.8 eV off; those tests had no host whose gap r²SCAN closes."}, "notes": ["Charges from +1 to −1 were calculated, in a supercell of 48 atoms whose images lie 9.8 Å apart. There, at one mean-value k-point, away from Γ, VASP relaxed eight defect structures with PBEsol, and then, with r²SCAN, the best at each charge that the defect held. A relaxation stops, often at its first step in the second functional, once it is predicted to gain under 4 meV more in the first or 8 meV in the second, and that gain is counted. One that runs out of steps may have up to 50 meV left. The size correction (after Kumagai and Oba) uses a static permittivity of 15.9 to 16.4 by axis, from our DFT code's perturbation theory with r²SCAN. That functional gives this crystal next to no gap, so the permittivity is a rough one, from a coarse k-mesh that avoids the points of high symmetry.", "F₂ is taken as no richer than at 1000 K and 1 bar, and all else is at 0 K.", "The remaining notes are on the crystal's structure and ground state.", "r²SCAN puts Cu's and Ag's filled d levels too high, so such a compound's gap is typically 0.6 to 1.1 eV too narrow, and can close."], "caution": "Some of these results are doubtful; see the notes after them.", "values": {"host_band_gap_eV": 0.73, "stable_charges": [0, -1], "further_charges_may_be_stable": true, "transition_levels": [{"charges": "0/-1", "above_valence_band_eV": null, "below_conduction_band_eV": null}], "formation_energy_with_fermi_level_at_valence_band_top_eV": {"0": null, "-1": 1.35}, "formation_energy_with_fermi_level_in_mid_gap_eV": 0.99, "growth_for_these_energies": {"favours_the_defect": "most", "chemical_potentials_from_elements_at_0_K_eV": {"F": -2.79, "S": 0.0}, "in_equilibrium_with": ["the phases into which the crystal would decompose, in its place", "solid Cu₉As₄S₁₂ (structure by analogy)", "solid CuS from our own calculations", "solid AsF₃ from the Materials Project"]}}, "structure": {"cell": {"a": 5.259, "c": 10.481}, "sites": [["Cu", "2a", 0, 0, 0], ["Cu", "4d", 0, 0.5, 0.25], ["As", "2b", 0, 0, 0.5], ["S", "8i", 0.2531, 0.2531, 0.1258]], "relaxed_in": "r²SCAN", "starting_structure": "a calculated one from the Materials Cloud three-dimensional crystals database, as copied in the data set Massive Atomic Diversity"}, "ground_state": {"method": "r²SCAN", "program": "our DFT code", "energy_above_hull_meV_per_atom": 22, "magnetic_order": "none"}, "notes_on_the_results": {"notes": ["Aligned by the mean electrostatic potential, HSE06's valence-band top lies 0.61 eV below r²SCAN's, and its conduction-band bottom 0.10 eV above r²SCAN's, whose gap is 0.02 eV with the supercell's settings. Since its bands meet or nearly do, r²SCAN's edges needn't be the same states as HSE06's, so whatever rests on them is rough. Unless it is said below, a deep level stays put while those edges move, so its depth changes by that edge's shift.", "The level (0/−1) isn't settled: at a charge of 0, not every starting structure settled in the search for a distortion that traps its hole. It isn't known whether the defect can turn positive.", "At a charge of −1, it has 3 Cu at 2.10 to 2.22 Å, where S had 1 As at 2.26 Å and 3 Cu at 2.27 to 2.30 Å (of which 1 As is now 2.83 Å away), and lies 0.8 Å off the site.", "These energies put the crystal 22 meV per atom above its competing phases of other formulas, which is within the functional's error, so it is taken as level with them, which narrows the chemical potentials' range or fixes them.", "These further numbers aren't settled. With a calculated band mass of 0.5 free-electron masses, a hydrogen-like model would bind the hole at a charge of 0 by roughly 0.026 eV.", "By a count of its electrons it could be a donor, but no run at a positive charge gave a state that is counted. r²SCAN's valence band lies above HSE06's, and may cover a donor level. So any level near that band may be wrong, and a positive charge may be stable.", "These numbers aren't settled, and are only for information. With the Fermi level at the valence-band top, the formation energy came out at 1.32 eV or less at a charge of 0. A bound isn't a run's energy, but that of the next charge with a weakly bound carrier added.", "With so narrow a gap in r²SCAN the bands are far from parabolic, so the band mass is rough, and so is a shallow level's depth. Only the nearest neighbours are listed, so longer bonds may be left out."]}, "run_times": {"this_property": ["Our DFT code, r²SCAN single point, 2 runs (8 atoms): 7 s (75 k-points) and 11 s (245 k-points) on 4 vCPUs (AMD EPYC).", "Our DFT code, r²SCAN single point with band energies, 3 runs (8 atoms, 147 k-points): from 12 s (bands at 4 k-points) to 22 s (bands at 90 k-points) on 4 vCPUs (AMD EPYC), summing to 47 s.", "Our DFT code, r²SCAN single point with band energies (8 atoms, 147 k-points, bands at 463 k-points): 17 s on 16 vCPUs (AMD EPYC).", "Our DFT code, HSE06 single point with band energies, 2 runs (8 atoms, 5×5×5 k-mesh): 54 s (bands at 3 k-points) and 58 s (bands at 4 k-points) on 16 vCPUs (AMD EPYC).", "Our DFT code, HSE06 single point (8 atoms, 5×5×5 k-mesh): 28 s on 16 vCPUs (AMD EPYC).", "Our DFT code, r²SCAN DFPT permittivity and Born charges with their ground state (8 atoms, 75 k-points): 3.4 min on 4 vCPUs (AMD EPYC).", "Our DFT code, r²SCAN DFPT Γ-point phonons with their ground state (8 atoms, 75 k-points): 24 min on 4 vCPUs (AMD EPYC).", "pydefect, finite-size charge corrections, 7 runs: 2 to 3 s each on 4 vCPUs (AMD EPYC), summing to 18 s.", "Its runs, timed or not, include those on the perfect crystal, and any on an element, but not those behind its hull of competing phases."]}}